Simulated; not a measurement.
{"formula": "Pd8PtGe2", "space_group": "C2/m", "property": "orbital make-up of the electronic states", "method": {"name": "r²SCAN, with Löwdin's projections of the states", "program": "our DFT code", "known_error": "In our tests on 61 crystals, our DFT code and VASP agreed within 0.05 eV on a centre and 1 point on a share nine times in ten, but another choice of orbitals often changes a share by 10 to 60% of itself, and typically moves a centre by 0.1 eV, or by 0.3 for an early metal's d and 0.7 for a metal's p."}, "notes": ["Our DFT code projects the states on free atoms' orbitals, made orthogonal by Löwdin's method, and our own script averages over energy, so counts and shares are approximate.", "A shell's centre is the mean energy of the middle 80% of its filled states, over all its element's atoms, and its marks are the means around their 10% and 90% points. Its count includes its share of the bonds, so a formally empty shell has one too.", "Energies are from the Fermi level, and states are counted down to −12 eV, or −17 for Ge 4s and Ge 4p. A shell may have gaps between its marks, so its centre is a mean and needn't be a level. Weight in a distant band can pull a mark far out, and the centre too.", "Densities of states are of both spins, and are converged to about 5%, except beside narrow peaks and in dips. Those at the Fermi level are averaged over about 0.1 eV, so beside a steep edge they take in its tail.", "The rest of the states lies in shells that aren't named, such as most elements' outer s, or in no orbital, as between the atoms. Most metals' empty p shells aren't projected on, so their neighbours' counts and shares take in part of that weight.", "These states are calculated without spin–orbit coupling, which would split Pt 5d."], "values": {"filled_shells": {"Pd 4d": {"electrons_per_atom": 9.3, "centre_eV": -2.87, "lower_mark_eV": -5.0, "upper_mark_eV": -0.9}, "Pt 5d": {"electrons_per_atom": 9.0, "centre_eV": -2.61, "lower_mark_eV": -4.8, "upper_mark_eV": -0.5}, "Ge 4s": {"electrons_per_atom": 1.4, "centre_eV": -9.51, "lower_mark_eV": -10.7, "upper_mark_eV": -2.7}, "Ge 4p": {"electrons_per_atom": 2.6, "centre_eV": -4.5, "lower_mark_eV": -6.1, "upper_mark_eV": -1.3}}, "states_at_the_fermi_level_per_eV_per_atom": 0.53, "mean_states_per_eV_per_atom_in_ranges_from_the_fermi_level": {"−1.5 to 0 eV": 1.22, "−0.3 to 0 eV": 0.65, "0 to 0.3 eV": 0.42, "0 to 1.5 eV": 0.38}, "shares_at_the_fermi_level_percent": {"Pd 4d": 55, "Pt 5d": 21, "Ge 4p": 9, "Ge 4s": 3, "the rest": 11}, "states_at_the_fermi_level_per_eV_per_atom_of_its_element": {"Pd 4d": 0.4, "Pt 5d": 1.23, "Ge 4s": 0.1, "Ge 4p": 0.27}}, "structure": {"cell": {"a": 13.974, "b": 4.01, "c": 6.406, "beta": 113.07}, "sites": [["Pd", "4i", 0.1013, 0, 0.4692], ["Pd", "4i", 0.1761, 0, 0.9347], ["Pd", "4i", 0.3343, 0, 0.7545], ["Pd", "4i", 0.4626, 0, 0.2585], ["Pt", "2a", 0, 0, 0], ["Ge", "4i", 0.299, 0, 0.3286]], "relaxed_in": "r²SCAN", "starting_structure": "a calculated one from the Alexandria database"}, "ground_state": {"method": "r²SCAN", "program": "our DFT code", "energy_above_hull_meV_per_atom": 35, "magnetic_order": "none"}, "notes_on_the_results": {"notes": ["Within 1.5 eV of the Fermi level the density of states, per eV and atom and averaged over about 0.1 eV, is highest (1.67) at −1.10 eV. Within 1.5 eV of the Fermi level it is lowest (0.30) at the upper end of that range."]}, "run_times": {"this_property": ["Our DFT code, r²SCAN single point with density of states (11 atoms, 486 k-points, 3,179-point k-mesh for the density of states): 82 s on 16 vCPUs (AMD EPYC)."]}}